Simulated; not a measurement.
{"film": "amorphous AlN", "guest": "Co", "charge": "+1", "method": "Plane-wave PAW DFT in our DFT code, at Γ, in fixed periodic cells with one added atom of the guest. Many starts were proposed by a learned potential, and r²SCAN found every structure here, with a cutoff of 330 eV, coarse grids and a held total spin. Energies are single points at those structures, with a free spin and the program's search for lower electronic states, in r²SCAN, r²SCAN+rVV10 and PBEsol at 570 eV, and in HSE06 and DD-PBE0 at 510 eV. (The cutoffs are smooth, and the program's warnings quote their upper ends, 10% higher.) Another method may prefer another site, spin or path than r²SCAN's. DD-PBE0 is PBE0 with 1/ε∞ of exact exchange, here 0.23. A full shell with a wide gap was tested for a magnetic state only in r²SCAN. There is no spin–orbit coupling, and no thermal or zero-point term. A cell's highest filled and lowest empty Kohn–Sham levels are given where they lie at the guest, shifted for its images, which can put them outside the gap.", "cells": "The film is modelled by 6 periodic cells, with no surface, which were chosen from 12 for a low energy and a wide gap. First the learned potential PET-MAD-S 1.6 quenched them from the melt at a median rate of about 100 K/ps, with springs to keep hot anions from pairing. r²SCAN, in an earlier build of our DFT code, then aged each by keeping whichever of over 100 local disturbances lowered it, and r²SCAN+rVV10 relaxed it to zero stress. This record uses 3 of them.", "check_against_measurements": "This film and charge haven't been checked. In the method's main check, which it missed, singly charged ions' barriers in SiO₂ and As₂Se₃ were about a quarter too low. Six looser comparisons were from 56% too low to 31% too high, and four disputed or doubtful measurements were missed by factors of 2 to 9.", "known_errors": "Cells' barriers scatter by a median 21% of their mean. A missed chain leaves a barrier too high, and a missed site too low. Searched twice as hard from another seed, 11 barriers under 2.8 eV moved by a mean of 7% (37% at worst). Higher ones are usually too high: 11 moved by a mean of 12% (39% at worst), mostly downwards. The RPA, at r²SCAN's structures, differed from 113 full shells' barriers by a mean of 4%, and VASP's r²SCAN from 14 barriers by 1%. In cells four times as large, 9 barriers at charge +1 moved by a mean of 1.4%, and 3 other saddles weren't found again. Real films have rarer and deeper traps, and other defects, than a few small cells do.", "film_alone": {"atoms_in_a_cell": {"Al": 54, "N": 54}, "density_g_per_cm3": 3.11, "r²SCAN_permittivity_at_Γ_as_a_median_of_three_cells": {"static": 9.71, "optical": 4.26}, "gap_at_Γ_eV": {"r²SCAN": 2.81, "r²SCAN+rVV10": 2.77, "PBEsol": 2.27, "HSE06": 3.54, "DD-PBE0": 4.12}}, "definitions": "A cell's barrier is the highest top on the lowest chain of hops found that takes the guest from its lowest site to a site at least 10 Å away, and counts from the lowest site. The search, in r²SCAN, pulled the guest from the low sites in many directions, ran elastic bands between some of them, converged the saddles that mattered, and relaxed to both sides of each. The other methods were run only at the first site and r²SCAN's one or two highest tops, so they can miss their own highest. It's that atom's own barrier, with no field and no other defect. The charge is the whole cell's, and the barrier has no correction for its images. The film's strain energy is that of its atoms as they stand, with the guest taken away, over the untouched film. Its lasting change compares the last site with the first, each emptied and relaxed. Two of the film's atoms count as bonded up to 0.33 Å over their covalent radii's sum, unless both are Si, Ge, B or P and they share two or more N, O or C neighbours. A bond is listed as broken or made only if their distance also changes by over 0.5 Å, and a metal's contacts with metals, Si or Ge aren't listed.", "this_charge's_mean_energy_over_the_stablest_at_mid-gap_eV": {"r²SCAN": 0.0, "HSE06": 0.0}, "mean_barrier_eV": {"r²SCAN": 2.62, "r²SCAN+rVV10": 2.61, "PBEsol": 2.36, "HSE06": 2.61, "DD-PBE0": 2.6}, "methods_spread_percent_of_r²SCAN's": 10, "methods_agree_on_the_cells'_order": true, "rates": {"about": "log₁₀ of the rate a second of such a move, from each method's mean barrier, with an assumed prefactor of 10¹³ a second, no field, and the film and the charge unchanged. An error of 0.2 eV is 1.5 powers of ten at 400 °C.", "100 °C": {"r²SCAN": -22.4, "r²SCAN+rVV10": -22.3, "PBEsol": -18.9, "HSE06": -22.3, "DD-PBE0": -22.1, "r²SCAN's_slowest_and_fastest_cells": [-26.0, -18.3]}, "400 °C": {"r²SCAN": -6.6, "r²SCAN+rVV10": -6.5, "PBEsol": -4.7, "HSE06": -6.5, "DD-PBE0": -6.5, "r²SCAN's_slowest_and_fastest_cells": [-8.6, -4.4]}}, "by_cell": {"cell 1": {"search": "217 pulls and 11 bands met 59 sites and 10 converged saddles, in 5,210 force calls, of which the last 3,558 gained little or nothing.", "barrier_eV": {"r²SCAN": 2.32, "r²SCAN+rVV10": 2.31, "PBEsol": 2.19, "HSE06": 2.26, "DD-PBE0": 2.25}, "r²SCAN": {"lowest_site": {"film's_bonds_changed": {"made": {"Al–N": 1}}, "neighbours_Å": "N 1.78, N 1.83", "guest's_Bader_charge_e": 0.39, "cell's_moment_μB": 2.0, "guest's_Hirshfeld_moment_μB": 1.8, "highest_filled_level": {"over_the_film's_valence_edge_eV": -0.3, "share_on_the_guest": 0.72}, "lowest_empty_level": {"over_the_film's_valence_edge_eV": 1.99, "share_on_the_guest": 0.79}, "film's_strain_energy_eV": 1.1, "atoms_within_3.6_Å_of_the_guest_xyz": "N 1.17 1.25 0.47; N -1.29 -1.09 -0.71; Al -1.06 0.03 -2.15; Al -2.50 -0.45 0.79; Al -0.09 -2.65 -0.44; Al 0.02 2.63 0.89; Al 2.12 0.28 1.78; Al 2.10 1.79 -0.99; N 1.55 -2.36 -1.38; N -1.86 -0.27 2.56; Al -0.30 -1.29 2.90; N -0.32 -2.76 1.56; N -3.13 1.19 0.29; N -0.96 3.20 -0.58; N 0.21 -0.17 -3.38; Al 1.77 -1.10 -2.72; N 2.61 0.46 -2.20; Al -2.43 2.24 -1.07; N 1.11 -0.10 3.30; N -0.29 2.40 2.62; N 3.12 -1.25 1.26"}, "highest_top": {"distance_from_the_lowest_site_Å": 4.2, "film's_bonds_changed_since_then": {"broken": {"Al–N": 1}}, "neighbours_Å": "N 1.95, N 2.03, Al 2.26, Al 2.30, Al 2.31, N 2.35, N 2.40, Al 2.40, N 2.54", "guest's_Bader_charge_e": 0.38, "cell's_moment_μB": 2.0, "guest's_Hirshfeld_moment_μB": 1.7, "highest_filled_level": {"over_the_film's_valence_edge_eV": 0.57, "share_on_the_guest": 0.78}, "film's_strain_energy_eV": 1.21, "atoms_within_3.6_Å_of_the_guest_xyz": "N -0.98 1.60 -0.55; N 1.21 -1.34 0.93; Al 2.26 -0.02 0.06; Al -2.03 0.03 -1.07; Al -0.65 -1.39 1.73; N 1.52 1.52 0.95; N -2.05 -1.19 0.39; Al 0.79 2.13 -0.79; N 1.74 0.80 -1.67; N -1.17 -0.44 -2.65; Al 0.82 -0.35 -2.92; Al 0.96 1.03 2.72; N -0.50 -0.16 3.06; Al -1.59 2.85 0.76; Al 1.35 -3.14 0.32; Al -1.93 -2.89 -0.55"}, "hops": [{"top_eV": 2.32, "neighbours_at_the_top_Å": "N 1.95, N 2.03, Al 2.26, Al 2.30, Al 2.31, N 2.35, N 2.40, Al 2.40, N 2.54", "next_site_eV": 1.4, "neighbours_there_Å": "N 2.10, N 2.16, N 2.21, Al 2.47, N 2.49, Al 2.51, Al 2.52, Al 2.57, Al 2.63", "guest_moves_Å": 5.2, "film's_largest_move_Å": 0.5, "lesser_sites_passed": 2}, {"top_eV": 1.86, "neighbours_at_the_top_Å": "N 2.01, N 2.07, Al 2.26, N 2.29, Al 2.35, Al 2.35, Al 2.97", "next_site_eV": 1.28, "neighbours_there_Å": "N 1.89, N 2.19, N 2.23, Al 2.34, Al 2.37, N 2.39", "guest_moves_Å": 3.2, "film's_largest_move_Å": 0.6, "lesser_sites_passed": 1}, {"top_eV": 1.92, "neighbours_at_the_top_Å": "N 1.86, N 2.07, Al 2.36, Al 2.38, N 2.45", "next_site_eV": 1.43, "neighbours_there_Å": "N 1.91, N 2.25, N 2.27, N 2.32, Al 2.37, Al 2.37", "guest_moves_Å": 1.9, "film's_largest_move_Å": 0.7, "lesser_sites_passed": 1}, {"top_eV": 2.26, "neighbours_at_the_top_Å": "N 1.92, N 2.12, N 2.19, Al 2.23, Al 2.33, Al 2.38, Al 2.42, N 2.52", "next_site_eV": 0.0, "neighbours_there_Å": "N 1.78, N 1.83", "guest_moves_Å": 4.5, "film's_largest_move_Å": 1.3, "lesser_sites_passed": 2}], "film's_bonds_changed_at_the_end": "none", "lasting_change_in_the_film_eV": 0.0}}, "cell 2": {"search": "4 paths that a learned potential proposed, 234 pulls and 16 bands met 105 sites and 28 converged saddles, in 8,558 force calls, of which the last 5,045 gained little or nothing.", "barrier_eV": {"r²SCAN": 2.89, "r²SCAN+rVV10": 2.88, "PBEsol": 2.55, "HSE06": 2.92, "DD-PBE0": 2.91}, "r²SCAN": {"lowest_site": {"film's_bonds_changed": {"broken": {"Al–N": 2}, "made": {"Al–N": 1}}, "neighbours_Å": "N 1.92, N 1.92, N 2.25, Al 2.43, Al 2.56", "guest's_Bader_charge_e": 0.37, "cell's_moment_μB": 2.0, "guest's_Hirshfeld_moment_μB": 1.81, "highest_filled_level": {"over_the_film's_valence_edge_eV": 0.58, "share_on_the_guest": 0.73}, "lowest_empty_level": {"over_the_film's_valence_edge_eV": 2.37, "share_on_the_guest": 0.71}, "film's_strain_energy_eV": 1.25, "atoms_within_3.6_Å_of_the_guest_xyz": "N -0.18 1.13 -1.54; N -0.97 -0.34 1.63; N 2.15 -0.51 0.39; Al 2.07 1.25 -0.14; Al 1.55 -1.87 -0.80; Al -1.75 1.87 -0.76; Al -0.02 -0.22 -2.87; Al -1.07 1.46 2.31; Al -2.71 -0.76 0.90; N -1.08 2.71 0.85; Al -0.37 -1.81 2.56; N 1.73 -1.05 -2.48; N -3.16 0.87 0.05; N 1.98 2.48 1.18; N 0.35 -3.37 -0.67; Al 2.44 -1.03 2.23; N -2.72 -2.27 -0.32"}, "highest_top": {"distance_from_the_lowest_site_Å": 9.9, "film's_bonds_changed_since_then": {"broken": {"Al–N": 2}, "made": {"Al–N": 2}}, "neighbours_Å": "N 1.91, N 2.05, N 2.08, N 2.17, Al 2.29, Al 2.31, Al 2.34, Al 2.39, Al 2.50", "guest's_Bader_charge_e": 0.19, "cell's_moment_μB": 2.0, "guest's_Hirshfeld_moment_μB": 1.67, "highest_filled_level": {"over_the_film's_valence_edge_eV": 0.37, "share_on_the_guest": 0.63}, "lowest_empty_level": {"over_the_film's_valence_edge_eV": 1.97, "share_on_the_guest": 0.66}, "film's_strain_energy_eV": 2.3, "atoms_within_3.6_Å_of_the_guest_xyz": "N -0.73 1.59 0.76; N 0.78 0.41 -1.85; N -1.20 -1.61 0.56; N 1.90 -0.85 0.62; Al 0.80 2.01 -0.75; Al -0.57 -1.79 -1.34; Al -2.03 -0.03 1.17; Al 0.48 -1.65 1.66; Al 1.96 -0.92 -1.26; Al 2.79 0.73 1.05; N 1.13 -2.50 -1.64; N 2.34 2.25 0.19; Al -2.39 2.45 0.75; N -3.36 0.95 0.36; Al -0.35 2.68 2.30"}, "hops": [{"top_eV": 0.2, "neighbours_at_the_top_Å": "N 1.84, N 1.97, N 2.26, Al 2.38, Al 2.62", "next_site_eV": 0.05, "neighbours_there_Å": "N 1.85, N 1.97, N 2.23, Al 2.38, Al 2.61", "guest_moves_Å": 0.3, "film's_largest_move_Å": 0.7, "lesser_sites_passed": 3}, {"top_eV": 2.18, "neighbours_at_the_top_Å": "N 1.95, N 2.04, Al 2.24, Al 2.30, Al 2.36, N 2.48, N 2.52", "next_site_eV": 0.9, "neighbours_there_Å": "N 1.89, N 2.11, N 2.27, Al 2.43, Al 2.52, Al 2.69", "guest_moves_Å": 3.5, "film's_largest_move_Å": 1.2, "lesser_sites_passed": 1}, {"top_eV": 1.53, "neighbours_at_the_top_Å": "N 2.09, N 2.11, N 2.15, Al 2.35, N 2.36, Al 2.45, Al 2.48, Al 2.52, Al 2.60", "next_site_eV": 1.12, "neighbours_there_Å": "N 1.92, N 2.08, N 2.17, Al 2.45, Al 2.46, Al 2.49, Al 2.54", "guest_moves_Å": 0.9, "film's_largest_move_Å": 1.0}, {"top_eV": 2.12, "neighbours_at_the_top_Å": "N 1.90, N 2.12, Al 2.23, N 2.24, Al 2.28, Al 2.37", "next_site_eV": 1.51, "neighbours_there_Å": "N 2.20, Al 2.24, N 2.24, N 2.24, Al 2.31, N 2.31, N 2.42, Al 2.53, Al 2.59", "guest_moves_Å": 2.5, "film's_largest_move_Å": 0.2}, {"top_eV": 1.83, "neighbours_at_the_top_Å": "N 2.06, N 2.09, N 2.12, Al 2.27, Al 2.33, N 2.38, Al 2.38, Al 2.41", "next_site_eV": 1.12, "neighbours_there_Å": "N 2.06, N 2.14, N 2.28, Al 2.30, N 2.32, N 2.40, Al 2.40, Al 2.42, N 2.52, Al 2.56", "guest_moves_Å": 3.6, "film's_largest_move_Å": 0.6, "lesser_sites_passed": 3}, {"top_eV": 2.89, "neighbours_at_the_top_Å": "N 1.91, N 2.05, N 2.08, N 2.17, Al 2.29, Al 2.31, Al 2.34, Al 2.39, Al 2.50", "next_site_eV": 1.43, "neighbours_there_Å": "N 2.04, N 2.10, N 2.23, Al 2.36, Al 2.44, N 2.45, Al 2.65, Al 2.69", "guest_moves_Å": 4.0, "film's_largest_move_Å": 0.3}], "film's_bonds_changed_at_the_end": {"broken": {"Al–N": 1}, "made": {"Al–N": 2}}, "lasting_change_in_the_film_eV": -0.15}}, "cell 3": {"search": "222 pulls and 18 bands met 78 sites and 12 converged saddles, in 6,952 force calls, of which the last 4,400 gained little or nothing.", "barrier_eV": {"r²SCAN": 2.64, "r²SCAN+rVV10": 2.64, "PBEsol": 2.34, "HSE06": 2.66, "DD-PBE0": 2.65}, "r²SCAN": {"lowest_site": {"film's_bonds_changed": {"broken": {"Al–N": 3}, "made": {"Al–N": 2}}, "neighbours_Å": "N 1.88, N 1.88, N 2.28, Al 2.41", "guest's_Bader_charge_e": 0.29, "cell's_moment_μB": 2.0, "guest's_Hirshfeld_moment_μB": 1.76, "highest_filled_level": {"over_the_film's_valence_edge_eV": 0.07, "share_on_the_guest": 0.64}, "lowest_empty_level": {"over_the_film's_valence_edge_eV": 1.67, "share_on_the_guest": 0.74}, "film's_strain_energy_eV": 2.09, "atoms_within_3.6_Å_of_the_guest_xyz": "N -0.81 1.62 0.51; N 1.15 -1.42 -0.45; N 0.13 1.08 -2.00; Al -1.48 -1.56 -1.10; Al 1.21 -0.40 -2.12; Al 0.19 2.54 -0.91; Al 0.28 -2.98 0.16; Al 0.10 2.32 1.91; Al 2.80 -1.31 0.66; Al -2.06 -1.60 1.80; Al -2.56 1.44 1.20; Al -1.55 1.01 -2.65; N -0.50 -2.73 1.81; N -2.38 -0.59 -2.30; N -2.90 -1.73 0.14; N 1.85 1.80 2.27; Al 2.90 1.97 0.74"}, "highest_top": {"distance_from_the_lowest_site_Å": 6.1, "film's_bonds_changed_since_then": {"broken": {"Al–N": 3}, "made": {"Al–N": 4}}, "neighbours_Å": "N 1.74, N 1.88, Al 2.17, Al 2.35, Al 2.38", "guest's_Bader_charge_e": 0.13, "cell's_moment_μB": 2.0, "guest's_Hirshfeld_moment_μB": 1.66, "highest_filled_level": {"over_the_film's_valence_edge_eV": -0.29, "share_on_the_guest": 0.63}, "lowest_empty_level": {"over_the_film's_valence_edge_eV": 1.39, "share_on_the_guest": 0.7}, "film's_strain_energy_eV": 3.1, "atoms_within_3.6_Å_of_the_guest_xyz": "N 0.55 1.53 0.62; N -1.09 -1.41 -0.61; Al -1.87 0.32 -1.05; Al 0.62 -2.03 -1.01; Al -0.54 0.88 2.14; N 2.12 -1.69 0.08; N 1.01 -0.81 -2.41; Al 2.42 1.34 0.41; Al -0.20 2.74 -0.67; N -1.45 -0.79 2.61; N -3.16 0.33 0.23; Al 1.65 0.94 -2.72; N 0.38 2.26 -2.41; Al -0.59 -0.69 -3.23; N 2.94 1.05 -1.34; Al 2.66 -1.38 1.88"}, "hops": [{"top_eV": 1.5, "neighbours_at_the_top_Å": "N 2.05, N 2.08, Al 2.39, N 2.40, N 2.54, Al 2.58, Al 2.67, Al 2.72", "next_site_eV": 1.16, "neighbours_there_Å": "N 2.13, N 2.17, N 2.23, N 2.33, Al 2.35, Al 2.54, Al 2.57, Al 2.58", "guest_moves_Å": 1.5, "film's_largest_move_Å": 1.6}, {"top_eV": 2.36, "neighbours_at_the_top_Å": "N 2.08, N 2.09, N 2.10, N 2.25, Al 2.31, Al 2.32, Al 2.40, Al 2.43", "next_site_eV": 0.85, "neighbours_there_Å": "N 1.96, N 2.07, Al 2.33, Al 2.36, N 2.41, N 2.44, N 2.51, Al 2.70", "guest_moves_Å": 5.7, "film's_largest_move_Å": 0.6, "lesser_sites_passed": 3}, {"top_eV": 2.44, "top_is": "the highest point of a pull or a band, as no saddle converged", "neighbours_at_the_top_Å": "N 2.02, Al 2.14, N 2.16, Al 2.35, N 2.36, N 2.37, N 2.37, Al 2.65", "next_site_eV": 1.78, "neighbours_there_Å": "N 2.10, N 2.25, N 2.25, Al 2.31, Al 2.36, N 2.39, Al 2.43, Al 2.64", "guest_moves_Å": 2.1, "film's_largest_move_Å": 1.3}, {"top_eV": 2.64, "top_is": "the highest point of a pull or a band, as no saddle converged", "neighbours_at_the_top_Å": "N 1.74, N 1.88, Al 2.17, Al 2.35, Al 2.38", "next_site_eV": 1.42, "neighbours_there_Å": "N 1.81, N 1.83, Al 2.37, Al 2.43", "guest_moves_Å": 3.7, "film's_largest_move_Å": 1.4, "lesser_sites_passed": 2}, {"top_eV": 1.65, "neighbours_at_the_top_Å": "N 1.87, N 2.21, N 2.31, Al 2.36, Al 2.44", "next_site_eV": 1.08, "neighbours_there_Å": "N 1.77, N 1.78, Al 2.34, Al 2.34, Al 2.48", "guest_moves_Å": 1.7, "film's_largest_move_Å": 1.2, "lesser_sites_passed": 2}, {"top_eV": 2.02, "neighbours_at_the_top_Å": "N 1.80, N 1.97, Al 2.33, Al 2.35, Al 2.40, N 2.42, Al 2.45", "next_site_eV": 1.33, "neighbours_there_Å": "N 2.02, N 2.24, N 2.27, Al 2.35, N 2.36, N 2.39, Al 2.47, Al 2.48, Al 2.54", "guest_moves_Å": 2.6, "film's_largest_move_Å": 0.9, "lesser_sites_passed": 1}], "film's_bonds_changed_at_the_end": {"broken": {"Al–N": 2}, "made": {"Al–N": 3}}, "lasting_change_in_the_film_eV": -0.69}}}, "doubts": ["Some of these results are doubtful; see the notes after them."], "notes_on_the_results": {"doubts": ["The highest top in cell 3 is the highest point of a pull or a band, as no saddle converged, so it's rough, and more often too high than too low."]}, "run_times": ["further relaxations at one charge, in r²SCAN at the searches' cutoff, in our DFT code, 3 runs (109 atoms): 1,118 to 2,866 s each on 16 vCPUs (AMD EPYC 9755, Intel Xeon, Intel Xeon 6975P-C).", "a stretch of the search for hops, in r²SCAN at the searches' cutoff, in our DFT code, 9 runs (109 atoms): 5,127 to 8,415 s each on 16 vCPUs (AMD EPYC, AMD EPYC 9755, Intel Xeon, Intel Xeon 6975P-C).", "a stretch of the search for hops, in r²SCAN at the searches' cutoff, in our DFT code, 3 runs (109 atoms): 19 to 625 s each on one H100.", "single points in r²SCAN, with the search for lower states, in our DFT code, 11 runs (108 to 109 atoms): 60 to 1,192 s each on 8 vCPUs (AMD EPYC, AMD EPYC 9755, Intel Xeon).", "single points in r²SCAN, then r²SCAN+rVV10, then PBEsol, with the search for lower states, in our DFT code, 7 runs (109 atoms): 247 to 651 s each on 8 vCPUs (AMD EPYC, Intel Xeon).", "single points in HSE06, then DD-PBE0, with the search for lower states, in our DFT code, 5 runs (109 atoms): 27 to 54 s each on one H100.", "relaxations of the film with the guest taken out, in r²SCAN at the searches' cutoff, in our DFT code, 3 runs (108 atoms): 108 to 259 s each on 4 vCPUs (AMD EPYC, Intel Xeon).", "searches for saddles and their ends with a learned potential, and not DFT, 2 runs (109 atoms): 437 to 446 s each on one shared H100.", "saddles from proposed paths, in r²SCAN at the searches' cutoff, in our DFT code (109 atoms): 3,470 s on 16 vCPUs (Intel Xeon).", "bands that could complete a lower chain, in r²SCAN at the searches' cutoff, in our DFT code, 2 runs (109 atoms): 105 to 123 s each on one H100.", "single points in HSE06, then DD-PBE0, with the search for lower states, in our DFT code, 2 runs (109 atoms): 699 to 1,328 s each on 16 vCPUs (AMD EPYC, Intel Xeon)."]}